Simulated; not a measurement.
{"material": "amorphous Ge₃₃In₁₁Te₅₆", "nominal_atomic_percent": {"Ge": 33.0, "In": 11.0, "Te": 56.0}, "how_its_cells_were_made": "A learned potential (a NEP) cooled 6 melts of about 100 atoms (starting temperature 1200 K) at 0.7 to 6.3 K/ps, under 0.3 GPa, and another, PET-MAD, annealed them. VASP, in r²SCAN+rVV10 without spin, then relaxed each glass's atoms and volume at 0 K. The melts were cooled under a load, which was chosen to bring six trial glasses near their measured densities. So fast a quench leaves more disorder than a real glass has, and the composition may really crystallise or unmix.", "cell": "Number 6 of 6. One cell's values scatter about the glass's.", "atoms_in_the_cell": {"Ge": 34, "In": 12, "Te": 57}, "structure": {"method": "A learned potential's quench, last relaxed in r²SCAN+rVV10 by our DFT code.", "cubic_cell_side_angstrom": 14.933, "positions_angstrom": {"Ge": [[12.95, 6.61, 2.22], [1.67, 11.35, 2.83], [7.62, 8.18, 6.2], [3.85, 6.59, 6.31], [8.58, 1.37, 13.48], [14.0, 12.87, 12.55], [2.88, 7.55, 2.24], [9.24, 1.01, 2.5], [1.17, 1.89, 13.04], [12.29, 14.35, 8.89], [2.12, 10.04, 4.93], [12.56, 7.58, 9.06], [9.04, 6.37, 9.47], [8.08, 3.31, 2.23], [2.69, 4.27, 10.43], [0.37, 6.02, 5.28], [10.12, 3.35, 7.91], [7.48, 10.67, 12.87], [0.66, 8.38, 6.04], [12.51, 3.1, 6.66], [5.72, 8.41, 14.67], [10.41, 8.28, 12.34], [0.66, 5.56, 11.5], [7.09, 12.92, 6.86], [4.66, 13.04, 5.9], [7.38, 3.73, 11.67], [10.49, 0.75, 4.71], [1.31, 4.12, 6.65], [9.42, 14.08, 6.51], [6.34, 12.08, 9.11], [12.04, 1.61, 14.44], [0.38, 14.6, 13.73], [9.34, 10.18, 9.11], [14.53, 4.91, 0.04]], "In": [[4.66, 10.02, 9.0], [9.75, 9.85, 1.37], [13.04, 10.5, 4.23], [0.67, 0.5, 6.87], [8.55, 6.04, 2.37], [4.02, 12.39, 12.33], [6.88, 1.56, 5.14], [13.3, 12.77, 1.63], [5.23, 11.53, 1.42], [10.64, 4.93, 14.25], [5.04, 0.7, 1.32], [3.68, 4.94, 14.12]], "Te": [[9.94, 7.41, 7.24], [8.36, 12.26, 10.79], [13.38, 9.5, 6.79], [11.04, 12.3, 7.53], [1.51, 5.12, 3.07], [9.97, 14.69, 0.23], [6.78, 1.03, 11.62], [11.55, 3.37, 1.49], [7.94, 8.22, 10.97], [11.87, 13.95, 11.52], [3.79, 0.5, 6.51], [9.41, 0.79, 8.6], [7.02, 9.44, 2.03], [3.78, 13.09, 3.33], [14.06, 3.52, 12.53], [7.34, 14.31, 3.33], [1.51, 2.52, 4.55], [10.66, 7.81, 3.16], [1.47, 6.64, 13.78], [10.9, 11.99, 3.01], [3.6, 4.04, 7.95], [6.42, 0.94, 7.79], [7.79, 10.68, 5.4], [9.4, 3.11, 5.31], [2.47, 1.7, 10.83], [8.44, 6.61, 14.49], [14.75, 12.85, 4.13], [11.71, 9.85, 10.41], [14.12, 0.48, 1.01], [7.5, 4.31, 8.98], [6.96, 2.82, 14.85], [2.62, 13.6, 14.48], [4.86, 5.2, 11.59], [5.76, 7.59, 8.02], [10.26, 2.92, 12.21], [6.34, 12.91, 14.13], [12.78, 5.5, 5.51], [5.05, 6.18, 1.27], [0.74, 11.81, 10.86], [12.68, 6.91, 14.38], [3.87, 9.67, 11.66], [13.06, 1.2, 4.82], [5.58, 3.27, 3.39], [14.54, 7.82, 10.9], [11.27, 5.68, 10.61], [4.49, 13.75, 9.94], [2.87, 11.43, 7.11], [3.31, 9.69, 0.42], [6.88, 6.12, 4.72], [13.95, 11.05, 14.46], [2.48, 2.65, 0.22], [14.58, 3.03, 8.36], [2.02, 7.62, 8.11], [4.22, 8.63, 4.35], [10.11, 10.78, 13.7], [14.49, 8.91, 2.4], [14.71, 13.17, 8.62]]}}, "density": {"method": "The volume that VASP's r²SCAN+rVV10 gave after the learned potential's quench.", "known_error": "It was about 4% under the measured density in 32 chalcogenide glasses and films.", "g_per_cm3": 5.55}, "thermal_conductivity": {"method": "Calculated by the harmonic theory of Allen and Feldman, in r²SCAN+rVV10 without spin, by our plane-wave PAW DFT code. That relaxed the cell's atoms again at its volume, to 0.003 eV/Å, and found its force constants by perturbation theory, at 300 eV and Γ. They were interpolated to 4×4×4 wavevectors. The long-ranged forces of the Born charges are left out in this cell, where the filled and empty levels at that k-point, which may be a defect's, lie within 0.5 eV, and the levels there are smeared by 0.05 eV. A mode's diffusivity sums its couplings to the others by the heat flux, and we gave that sum's delta function a Gaussian's standard deviation of 0.3 meV, which is four spacings of the lower half of the modes. The modes have Bose–Einstein statistics, and the structure is frozen at every temperature. Anharmonicity, the long free paths of sound waves, any electrons' heat and a film's interfaces are left out.", "known_error": "It usually reads low, and it failed its check on changes. For about 35 chalcogenide glasses and films at room temperature, it gave a median of about 0.75 of the measured value, and 0.6 to 1.15 for eight in ten. Most bulk selenides read about 0.7, as did Ge₂Sb₂Te₅, the best-measured film, while one laboratory's films and two Te-rich glasses mostly read high. It followed the changes among bulk Ge–Ga–Se glasses, but among like tellurides it did worse than assuming none. Other temperatures are unchecked, and many such glasses soften or crystallise below 600 K.", "at_300_k_w_per_m_k": 0.14, "along_x_y_and_z_at_300_k_w_per_m_k": [0.152, 0.133, 0.135], "by_temperature_w_per_m_k": {"100 K": 0.131, "150 K": 0.136, "200 K": 0.138, "250 K": 0.139, "300 K": 0.14, "400 K": 0.14, "500 K": 0.141, "600 K": 0.141}}, "notes_on_the_results": {"remarks": ["5 of the 6 melts showed Bragg peaks at first, and ended amorphous only when cooled again, faster."]}, "run_times": ["r²SCAN+rVV10 relaxation, perturbation theory and Allen–Feldman sums in our DFT code (103 atoms): 3,415 s on 16 vCPUs (AMD EPYC)."]}